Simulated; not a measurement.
{"formula": "CuCrVS4", "space_group": "Imma", "property": "electric field gradients and quadrupole couplings", "method": {"name": "r²SCAN", "program": "dft", "known_error": "In our tests on 74 crystals, none a known magnet or with a U, 83 quadrupole couplings lay typically 10% from the measured ones, but small ones can be far off, and in four salts with nearly degenerate d orbitals Fe's Mössbauer splittings were mostly 1.6 to 3 times too large."}, "notes": ["The gradients are for atoms at rest. Vzz is the tensor's principal value of largest size. A coupling is the size of eQVzz/h, for the isotope's tabulated quadrupole moment Q (Stone, IAEA, INDC(NDS)-0833, 2021). A site's number counts its element's sites in the structure's order.", "The gradients are those of the magnetic state, whose order, uneven filling of the orbitals or slight distortion can give a site a gradient or an asymmetry that the structure's symmetry forbids. Where it makes a site's atoms differ, the largest is given. An NQR line leaves out the hyperfine field of that order, which would split it.", "The remaining notes are on the crystal's structure and ground state.", "Without a U, r²SCAN can turn an insulating sulfide or selenide with moments into a metal, as r²SCAN did GaV₄S₈ in our tests, though most such metals had no gap in HSE06 either.", "r²SCAN can give a metal moments that are too large, or that the real one lacks, and can choose the wrong order."], "caution": "Some of these results are doubtful; see the notes after them.", "values": {"sites": {"Cu": {"Vzz_1e21_V_per_m2": 0.58, "asymmetry": 0.65, "Vzz_axis": "along b", "isotope": "63Cu", "quadrupole_coupling_size_MHz": 3.1, "highest_NQR_line_MHz": 1.66}, "Cr": {"Vzz_1e21_V_per_m2": 0.91, "asymmetry": 0.97, "isotope": "53Cr", "quadrupole_coupling_size_MHz": 3.29, "highest_NQR_line_MHz": 1.89}, "V": {"Vzz_1e21_V_per_m2": -4.01, "asymmetry": 0.44, "isotope": "51V", "quadrupole_coupling_size_MHz": 5.05, "highest_NQR_line_MHz": 1.06}, "S1": {"Vzz_1e21_V_per_m2": 1.02, "asymmetry": 0.74, "isotope": "33S", "quadrupole_coupling_size_MHz": 1.71, "highest_NQR_line_MHz": 0.93}, "S2": {"Vzz_1e21_V_per_m2": -2.12, "asymmetry": 0.57, "isotope": "33S", "quadrupole_coupling_size_MHz": 3.56, "highest_NQR_line_MHz": 1.88}}}, "structure": {"cell": {"a": 6.824, "b": 7.038, "c": 9.947}, "sites": [["Cu", "4e", 0, 0.25, 0.6269], ["Cr", "4a", 0, 0, 0], ["V", "4c", 0.25, 0.25, 0.25], ["S", "8h", 0, 0.0108, 0.242], ["S", "8i", 0.2375, 0.25, 0.0089]], "relaxed_in": "r²SCAN", "starting_structure": "a calculated one from the Materials Project"}, "ground_state": {"method": "r²SCAN", "program": "dft", "energy_above_hull_meV_per_atom": 4, "magnetic_order": "ferromagnetic"}, "notes_on_the_results": {"notes": ["At Cu, a coarser mesh of k-points changes the gradient by 6%.", "By Löwdin's projections, Cu's d orbitals hold 9.66 electrons, and dxy + dx²−y² − (dxz + dyz)/2 − dz² is 0.00, with z along the axis of Vzz. These counts move charge from anions to cations, so they compare only between sites with like neighbours, and to about 0.03 electron. A positive imbalance makes Vzz more positive, but uneven p orbitals, which aren't counted, often outweigh it.", "At Cr, V, S1 and S2, a coarser mesh of k-points may change the gradient by up to a quarter, or by 0.04 × 10²¹ V/m² where it is small.", "Where the asymmetry is near 1, Vzz's sign and axis say little."]}, "run_times": {"this_property": ["r²SCAN single point with electric field gradients, 2 runs (14 atoms, spin-polarised): 49 s (384 k-points) and 1.7 min (10×10×10 k-mesh) on 16 vCPUs (AMD EPYC).", "r²SCAN single point (14 atoms, 384 k-points, spin-polarised): 62 s on 16 vCPUs (AMD EPYC).", "Together these used 57 vCPU-minutes."]}}